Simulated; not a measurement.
{"formula": "RbAu2Pb2", "space_group": "C2/m", "property": "Bader charges", "method": {"name": "r²SCAN, with Bader's analysis of the density", "program": "our DFT code", "known_error": "In our tests on over 100 crystals, our DFT code's and VASP's mean charges of an element differed by 0.01 e in the median, and by about 0.3 e at most, in perchlorates, where our DFT code's match a calculation with all the electrons."}, "notes": ["A Bader charge is not an oxidation state: in a salt it's usually smaller, and in an alloy it also counts how the atoms share the space.", "Our own script averages the atoms' charges, and gives any maximum of the density on a bond between two like atoms of a non-metal or metalloid to those atoms.", "Electrons between the atoms, as in an electride, count as an atom's unless the density has a maximum there.", "The values leave out spin–orbit coupling."], "structure": {"cell": {"a": 12.424, "b": 4.755, "c": 5.486, "beta": 107.54}, "sites": [["Rb", "2a", 0, 0, 0], ["Au", "4i", 0.2535, 0, 0.8564], ["Pb", "4i", 0.3421, 0, 0.4243]], "relaxed_in": "r²SCAN", "starting_structure": "a calculated one from the Open Quantum Materials Database"}, "values": {"mean_charges_e": {"Rb": 0.77, "Au": -0.65, "Pb": 0.26}, "mean_basin_volumes_Å3": {"Rb": 29.0, "Au": 28.6, "Pb": 34.1}}, "ground_state": {"method": "r²SCAN", "program": "our DFT code", "energy_above_hull_meV_per_atom": 0, "magnetic_order": "none"}, "run_times": {"this_property": ["Our DFT code, r²SCAN single point with Bader charges (5 atoms, 588 k-points): 11 s on 4 vCPUs (AMD EPYC)."]}}